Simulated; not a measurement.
{"defect": "a vacancy of C", "place": "0.7 Å into the 4H-SiC from interface 1, 4H-SiC(11-20) under SiO₂", "stack": "SiO₂ on 4H-SiC(11-20)", "series": ["the C vacancy in a stack of SiO₂ on 4H-SiC(11-20), by its depth at interface 1, 4H-SiC(11-20) under SiO₂"], "model": "The clean cell has 247 atoms and is 10.7 × 10.1 Å in the plane. It repeats 15 Å of 4H-SiC and 11 Å of amorphous SiO₂, with no vacuum. In the plane the 4H-SiC has r²SCAN's lattice constant (a = 3.078 Å). The film is one small, fully bonded network of about 2.2 g/cm³, which stands in for the glass. Interface 1 has seven Si–O, four C–Si and three C–O bonds to the film. Interface 2 has seven Si–O, five C–Si and two C–O bonds to the film. The cell is one of 48 networks that were annealed by switching bonds under a model of springs, with four H atoms on chosen sorts of site. The learned potential PET-MAD relaxed the lowest, and r²SCAN chose among eight for a low energy, a clean gap, a small field in the channel and a usual density. The cell was aged until 47 anneals and pushes with PET-MAD proposed nothing that r²SCAN put 0.01 eV lower. r²SCAN then relaxed its atoms and its period. A real interface has many local structures, and this is only one.", "method": "Plane-wave PAW DFT in our DFT code, with waves that fade out about a cutoff of 510 eV and end at 561, the one k-point (¼, ¼, ¼) and 0.01 eV of Gaussian smearing. The meta-GGA r²SCAN and the screened hybrid HSE06 each relaxed all the atoms, at a fixed lattice. The learned potential PET-MAD, which knows no charge, relaxed 84 starts near this site and proposed 30 forms. Rough neutral single points, and then the relaxed states' orbitals, suggested which charges could be stable with the Fermi level between about -1.6 and 4.7 eV on HSE06's scale below. No charge past ±4 was tried, nor past ±2 in a cell that differs from the clean one only by an O atom or an added H. r²SCAN relaxed the likeliest forms, and some that were built by rule, with the charge +4, +3, +2, +1, 0, −1, −2, −3 or −4. In each charge that it held, it also relaxed any new form among the lowest two that another learned potential found from those forms and 32 or more distortions. That search had two rounds, whose starts and forms are counted together, repeats included. The second had more and other distortions, and handed up to twice as many forms to r²SCAN. HSE06 relaxed the lowest of them and further starts, with the charge +2, +1, 0, −1 or −2. Each charge's lowest state was then solved again, in every functional, with a free spin and a search for lower electronic states. A charge counts only if it stays at the defect. Its periodic images are removed by this study's own solution of Komsa and Pasquarello's model, with a Gaussian charge and a fitted dipole between layers of calculated permittivity, lined up at the far atoms. As a check, HSE06 relaxed each state again in a cell of twice the area, without that search. A layer's band edges are calculated apart, in the same functional on a k-mesh, and lined up by the potential at its inner atoms. They are the bulk material's, and lack a thin layer's confinement, though a monolayer's are those of the lone sheet. A crystal's have r²SCAN's shift from spin–orbit coupling, which nothing else has, and a glass's lie in the tails of its bands. No energy has vibrations or temperature.", "known_errors": "Against 10 measured levels of dangling bonds at Si and SiC under SiO₂, HSE06 was 0.58 eV off on average (28% of the gap). That failed our check, as it did no better between like cases than predicting no change. On Si its +1/0 levels were on average 0.31 eV too low (28%), and its 0/−1 levels 0.13 eV too high (12%). On SiC those of a C adatom over a second-layer C, which may not be the measured centre, were 2.01 eV too high (62%). On the hollow site, which was tried afterwards, its +1/0 level was 0.43 eV too low (13%), and its 0/−1 level 0.92 eV too high (28%). Against 46 measured levels of main-group defects in bulk crystals, placed in the middle of such stacks' channels, HSE06 gave a value for 43, and was 0.13 eV off on average (7% of the gap). That missed our marks, but beat predicting no change between like cases. Against 24 measured levels of transition metals placed likewise, HSE06 was 0.18 eV off on average (13% of the gap). That passed our check. Against 9 measured levels in insulators, which are less surely assigned, HSE06 gave a value for 7, and was 0.54 eV off on average (8% of the insulator's calculated gap), mostly too low. That missed our marks, but beat predicting no change between like cases. Against 36 measured valence offsets at insulators, HSE06 was 0.73 eV off on average (36% of their size), mostly too low. That missed our marks, but beat predicting no change between like cases. HSE06's isotropic hyperfine couplings were a median of 22% from 9 measured ones. That missed our marks, but beat predicting no change between like cases. A 4×4 k-mesh moved r²SCAN's formation energies of seven defects by up to 0.03 eV (about 1%) in a stack on Si that is 12 Å wide, and a Si vacancy's by 0.18 eV (about 5%) in one of 11 Å. The search for forms had one round unless the method says two, and it can miss a lower one, above all in a glass. After one round, a harder search put some charge over 0.1 eV lower in r²SCAN in 18 of 70 random defects, by 0.55 eV on average (19% of those formation energies) and up to 1.3. After two, a third round did so in 8 of 50 others, by 0.47 eV on average (23% of those formation energies) and up to 1.0. A state with fewer than two unpaired electrons had our DFT code's light search for lower electronic states, and its standard one lowered none of 180 such states. In 139 defects, VASP's r²SCAN levels on the same structures differed by 0.02 eV on average (0.8% of the first layer's HSE06 gap).", "notes": ["In HSE06's charge 0 a neighbouring O has moved into the vacant site and left its own, which makes another defect. So a level between such a charge and another joins two different defects.", "In HSE06 these atoms have left their sites in the clean stack, by up to 2.7 Å: in charge +2 and +1, C154 and O241; in charge 0, −1 and −2, O241. The energies and levels of such a charge include that rearrangement.", "A cell of twice the area moves HSE06's energy of charge +2 by -0.37 eV, so the values aren't converged to better than that."], "conventions": "Edges, levels and orbitals count from each functional's own valence edge of 4H-SiC, where that layer comes nearest to the defect. A formation energy has the Fermi level there, and exchanges atoms with graphite. A solid element has its r²SCAN structure, a dense k-mesh, and no spin unless it's Cr, Mn, Fe, Co or Ni. Atoms keep their numbers in the clean stack. The near atoms' places count from the defect's centre, with z across the layers. Each is at its periodic image nearest that, so a bond may cross the cell's edge. An IAO charge is an atom's charge in our DFT code's intrinsic atomic orbitals. A distortion includes any shift of whole layers against each other, which so small a cell can exaggerate.", "the_site_in_the_clean_stack_in_HSE06": {"atoms": [{"atom": "C146", "bonds_angstrom": ["Si 1.850", "Si 1.883", "Si 1.889", "Si 1.898"], "bond_angles_degrees": [92.4, 106.5, 107.6, 110.1, 112.2, 127.1], "iao_charge": -1.15}], "distances_between_its_neighbours_angstrom": [2.7, 3.01, 3.03, 3.1, 3.11, 3.38]}, "band_edges_eV": {"HSE06": {"4H-SiC": {"valence": 0.0, "conduction": 3.13}, "amorphous SiO₂": {"valence": -2.4, "conduction": 5.07}}, "HISS": {"4H-SiC": {"valence": 0.0, "conduction": 3.67}, "amorphous SiO₂": {"valence": -2.73, "conduction": 5.81}}, "TASK": {"4H-SiC": {"valence": 0.0, "conduction": 2.96}, "amorphous SiO₂": {"valence": -2.23, "conduction": 6.27}}, "r²SCAN": {"4H-SiC": {"valence": 0.0, "conduction": 2.6}, "amorphous SiO₂": {"valence": -2.0, "conduction": 4.36}}, "G₀W₀ from HSE06, in the bulk crystal, on HSE06's scale, with no like correction to the defect's levels": {"known_error": "G₀W₀'s edges aren't shown to be better than the hybrids'. It has no vertex terms or vibrations, its gap of Si is 1.41 eV, or 26% over the 1.12 measured at room temperature, and a start from r²SCAN made seven crystals' gaps 6 to 15% narrower.", "4H-SiC": {"valence": -0.68, "conduction": 3.01}}}, "lowest held charges as the Fermi level rises through the gap of 4H-SiC": {"HSE06": ["+2", "+1", "0", "−1", "−2"], "HISS": ["+2", "+1", "0", "−1", "−2"], "TASK": ["+2", "0", "−1", "−2"], "r²SCAN": ["+2", "+1", "0", "−1", "−2"]}, "charge_transition_levels": [{"charges": "+2/+1", "eV": {"HSE06": 1.18, "HISS": 1.43, "TASK": 0.82, "r²SCAN": 0.73}, "against 4H-SiC": {"in the gap": ["HSE06", "HISS", "TASK", "r²SCAN"]}, "in_HSE06": {"both_charges_can_be_the_lowest": true, "from the edges of 4H-SiC, eV": {"over_valence": 1.18, "under_conduction": 1.96}, "from the edges of amorphous SiO₂, eV": {"over_valence": 3.58, "under_conduction": 3.89}, "at the fixed atoms of charge +2": {"vertical_level_eV": 2.37}, "at the fixed atoms of charge +1": {"vertical_level_eV": -0.01}, "eV in a cell of twice the area": 1.46}}, {"charges": "+1/0", "eV": {"HSE06": 1.4, "HISS": 1.93, "TASK": 0.21, "r²SCAN": 0.86}, "against 4H-SiC": {"in the gap": ["HSE06", "HISS", "TASK", "r²SCAN"]}, "in_HSE06": {"both_charges_can_be_the_lowest": true, "mass_weighted_distortion_angstrom_root_u": 21.7, "note": "The two charges differ in their bonds, so the distortion and any relaxation energy include that rebonding, which may have a barrier.", "from the edges of 4H-SiC, eV": {"over_valence": 1.4, "under_conduction": 1.74}, "from the edges of amorphous SiO₂, eV": {"over_valence": 3.8, "under_conduction": 3.67}, "at the fixed atoms of charge +1": {"vertical_level_eV": 3.33, "relaxation_energy_eV": 1.94}, "eV in a cell of twice the area": 1.54}}, {"charges": "0/−1", "eV": {"HSE06": 2.88, "HISS": 3.28, "TASK": 2.49, "r²SCAN": 2.38}, "against 4H-SiC": {"in the gap": ["HSE06", "HISS", "TASK", "r²SCAN"]}, "in_HSE06": {"both_charges_can_be_the_lowest": true, "mass_weighted_distortion_angstrom_root_u": 10.5, "note": "The two charges differ in their bonds, so the distortion and any relaxation energy include that rebonding, which may have a barrier.", "from the edges of 4H-SiC, eV": {"over_valence": 2.88, "under_conduction": 0.26}, "from the edges of amorphous SiO₂, eV": {"over_valence": 5.28, "under_conduction": 2.19}, "at the fixed atoms of charge −1": {"vertical_level_eV": 1.44, "relaxation_energy_eV": 1.44}, "eV in a cell of twice the area": 2.94}}, {"charges": "−1/−2", "eV": {"HSE06": 2.96, "HISS": 3.45, "TASK": 2.79, "r²SCAN": 2.57}, "against 4H-SiC": {"in the gap": ["HSE06", "HISS", "TASK", "r²SCAN"]}, "in_HSE06": {"both_charges_can_be_the_lowest": true, "mass_weighted_distortion_angstrom_root_u": 2.2, "from the edges of 4H-SiC, eV": {"over_valence": 2.96, "under_conduction": 0.17}, "from the edges of amorphous SiO₂, eV": {"over_valence": 5.37, "under_conduction": 2.11}, "at the fixed atoms of charge −1": {"vertical_level_eV": 3.43}, "at the fixed atoms of charge −2": {"vertical_level_eV": 2.31, "relaxation_energy_eV": 0.65}, "eV in a cell of twice the area": 2.94}}], "U = E(q+1) + E(q−1) − 2E(q), in eV, by q": {"+1": {"HSE06": 0.22, "HISS": 0.5, "TASK": -0.6, "r²SCAN": 0.13}, "0": {"HSE06": 1.48, "HISS": 1.36, "TASK": 2.28, "r²SCAN": 1.52}, "−1": {"HSE06": 0.08, "HISS": 0.16, "TASK": 0.3, "r²SCAN": 0.19}}, "charge_states": [{"charge": "+2", "formation_energy_eV": {"HSE06": -0.13, "HISS": -0.54, "r²SCAN": 0.65}, "in_HSE06": {"net_spin_moment_mu_B": 0, "atoms": [{"atom": "Si153", "bonds_angstrom": {"O213": 1.606, "O241": 1.746, "C154": 1.777, "Si179": 2.316}, "bond_angles_degrees": [103.2, 104.7, 105.5, 112.3, 113.2, 116.7], "iao_charge": 1.24, "iao_charge_in_the_clean_stack": 1.29}, {"atom": "Si145", "bonds_angstrom": {"O242": 1.633, "C150": 1.857, "C130": 1.9, "C154": 1.92}, "bond_angles_degrees": [100.4, 103.7, 106.5, 109.6, 111.4, 124.7], "iao_charge": 1.3, "iao_charge_in_the_clean_stack": 1.3}, {"atom": "Si179", "bonds_angstrom": {"O191": 1.565, "O198": 1.575, "Si153": 2.316}, "bond_angles_degrees": [111.9, 122.7, 124.8], "iao_charge": 1.37, "iao_charge_in_the_clean_stack": 1.66}, {"atom": "Si133", "bonds_angstrom": {"C114": 1.832, "C134": 1.884, "C140": 1.929, "C154": 2.027}, "bond_angles_degrees": [89.5, 104.2, 108.8, 109.3, 116.7, 128.8], "iao_charge": 1.03, "iao_charge_in_the_clean_stack": 1.07}, {"atom": "C132", "bonds_angstrom": {"C154": 1.716, "Si121": 1.883, "Si131": 1.894, "Si141": 2.062}, "bond_angles_degrees": [97.8, 99.7, 101.6, 102.6, 114.2, 140.9], "iao_charge": -0.78, "iao_charge_in_the_clean_stack": -1.11}, {"atom": "Si135", "bonds_angstrom": {"C122": 1.832, "C136": 1.837, "C134": 1.838, "O241": 1.923}, "bond_angles_degrees": [104.0, 108.7, 108.8, 109.7, 111.9, 113.5], "iao_charge": 1.22, "iao_charge_in_the_clean_stack": 1.04}, {"atom": "C154", "bonds_angstrom": {"C132": 1.716, "Si153": 1.777, "Si145": 1.92, "Si133": 2.027}, "bond_angles_degrees": [94.6, 98.8, 113.2, 117.0, 117.1, 117.3], "iao_charge": -0.82, "iao_charge_in_the_clean_stack": -0.63}, {"atom": "Si155", "bonds_angstrom": {"O243": 1.616, "O241": 1.816, "C142": 1.835, "C156": 1.843}, "bond_angles_degrees": [102.8, 105.8, 106.4, 109.5, 113.5, 117.5], "iao_charge": 1.44, "iao_charge_in_the_clean_stack": 1.3}], "distances_across_the_defect_angstrom": {"Si153–Si179": 2.32, "Si145–Si133": 3.0, "Si153–Si145": 3.15, "Si153–Si133": 3.25, "Si179–Si133": 3.72, "Si145–Si179": 3.85}, "new_bonds_angstrom": {"C132–C154": 1.72, "Si133–C154": 2.03, "Si135–O241": 1.92, "Si145–C154": 1.92, "Si153–Si179": 2.32, "Si153–O241": 1.75, "Si155–O241": 1.82}, "broken_bonds_angstrom": {"C132–Si153": 2.57, "Si135–C154": 3.33, "C154–Si155": 4.24, "C154–O241": 2.81, "Si179–O241": 3.24}, "largest_move_of_a_host_atom_angstrom": {"within 5 Å": 2.7, "beyond": 0.43}, "localised_orbitals": [{"eV": 2.03, "spin": "both", "filling": 0.0, "share_on_the_near_atoms": 0.86, "largest_shares": {"Si179": 0.43, "O198": 0.08, "Si153": 0.08}}], "included_correction_for_periodic_images_eV": 0.48, "near_atoms_angstrom": {"C154": [0.78, -0.17, -0.68], "Si153": [1.42, 0.86, 0.61], "Si145": [0.12, -1.9, -0.16], "Si133": [-0.86, 0.49, -1.67], "O242": [-0.95, -1.65, 1.05], "Si179": [-0.43, 1.27, 1.94], "C132": [2.25, -0.24, -1.55], "C134": [-0.97, 2.37, -1.5], "O241": [1.77, 2.4, -0.15], "O213": [2.68, 0.29, 1.44], "C140": [-2.69, -0.11, -1.53], "O198": [-1.29, 2.47, 1.4], "C130": [-0.94, -2.63, -1.56], "C114": [-0.15, -0.15, -3.23], "O191": [-0.9, 0.35, 3.12], "O230": [-3.02, -0.18, 1.31], "C150": [1.72, -2.82, 0.03], "Si185": [-2.58, -1.76, 1.29], "Si135": [0.74, 3.01, -1.65], "Si121": [1.61, 0.45, -3.18], "Si131": [2.53, -2.11, -1.56], "C122": [1.64, 2.35, -3.1], "Si141": [4.17, 0.51, -1.51], "Si155": [3.46, 3.04, -0.03], "O243": [4.12, 2.32, 1.26], "C142": [4.25, 2.4, -1.55], "C136": [0.72, 4.85, -1.64], "C156": [3.32, 4.88, 0.01]}}, "change of HSE06's formation energy in a cell of twice the area, eV": -0.37, "higher_forms_without_the_electronic_search": {"r²SCAN": [{"eV_higher": 0.07, "net_spin_moment_mu_B": 0, "new_bonds_angstrom": {"C132–C154": 1.7, "Si133–C154": 2.06, "Si135–O241": 1.89, "Si145–C154": 1.91, "Si153–O241": 1.83, "Si155–O241": 1.83, "Si179–O230": 1.96}, "broken_bonds_angstrom": {"C132–Si153": 2.74, "Si135–C154": 3.32, "C154–Si155": 4.17, "C154–O241": 2.78, "Si179–O241": 3.6}}, {"eV_higher": 0.26, "net_spin_moment_mu_B": 0, "new_bonds_angstrom": {"Si133–O198": 1.93, "Si145–O198": 1.82, "Si147–Si179": 2.39, "Si153–O198": 1.77}, "broken_bonds_angstrom": {"Si147–O198": 3.85, "Si179–O198": 3.05}}, {"eV_higher": 1.09, "net_spin_moment_mu_B": 0, "new_bonds_angstrom": {"Si145–Si185": 2.51, "Si153–O242": 1.76, "Si179–O242": 1.8}, "broken_bonds_angstrom": {"Si145–O242": 2.28, "Si185–O242": 3.42}}, {"eV_higher": 1.92, "net_spin_moment_mu_B": 0}]}}, {"charge": "+1", "formation_energy_eV": {"HSE06": 1.04, "HISS": 0.89, "r²SCAN": 1.38}, "in_HSE06": {"net_spin_moment_mu_B": 1, "atoms": [{"atom": "Si153", "bonds_angstrom": {"O213": 1.627, "C154": 1.809, "O241": 1.813, "Si179": 2.297}, "bond_angles_degrees": [100.3, 100.8, 110.0, 110.0, 113.1, 120.9], "iao_charge": 1.15, "iao_charge_in_the_clean_stack": 1.29}, {"atom": "Si145", "bonds_angstrom": {"O242": 1.624, "C150": 1.864, "C130": 1.916, "C154": 1.925}, "bond_angles_degrees": [100.5, 102.6, 109.3, 110.0, 110.0, 124.2], "iao_charge": 1.3, "iao_charge_in_the_clean_stack": 1.3}, {"atom": "Si179", "bonds_angstrom": {"O198": 1.62, "O191": 1.644, "Si153": 2.297}, "bond_angles_degrees": [105.1, 106.5, 112.2], "iao_charge": 0.95, "iao_charge_in_the_clean_stack": 1.66}, {"atom": "Si133", "bonds_angstrom": {"C114": 1.844, "C134": 1.881, "C140": 1.94, "C154": 2.013}, "bond_angles_degrees": [90.5, 104.1, 107.7, 109.7, 115.7, 129.3], "iao_charge": 1.03, "iao_charge_in_the_clean_stack": 1.07}, {"atom": "C132", "bonds_angstrom": {"C154": 1.717, "Si121": 1.875, "Si131": 1.889, "Si141": 2.057}, "bond_angles_degrees": [98.4, 100.6, 101.6, 102.4, 114.2, 139.7], "iao_charge": -0.77, "iao_charge_in_the_clean_stack": -1.11}, {"atom": "Si135", "bonds_angstrom": {"C134": 1.841, "C122": 1.842, "C136": 1.846, "O241": 1.848}, "bond_angles_degrees": [103.8, 108.9, 109.2, 111.0, 111.2, 112.6], "iao_charge": 1.23, "iao_charge_in_the_clean_stack": 1.04}, {"atom": "C154", "bonds_angstrom": {"C132": 1.717, "Si153": 1.809, "Si145": 1.925, "Si133": 2.013}, "bond_angles_degrees": [98.2, 99.0, 112.4, 115.7, 116.1, 116.5], "iao_charge": -0.81, "iao_charge_in_the_clean_stack": -0.63}, {"atom": "Si155", "bonds_angstrom": {"O243": 1.617, "O241": 1.785, "C142": 1.837, "C156": 1.846}, "bond_angles_degrees": [102.4, 106.3, 107.3, 109.2, 113.5, 116.8], "iao_charge": 1.45, "iao_charge_in_the_clean_stack": 1.3}], "distances_across_the_defect_angstrom": {"Si153–Si179": 2.3, "Si145–Si133": 2.98, "Si153–Si145": 3.17, "Si153–Si133": 3.24, "Si179–Si133": 4.14, "Si145–Si179": 4.37}, "new_bonds_angstrom": {"C132–C154": 1.72, "Si133–C154": 2.01, "Si135–O241": 1.85, "Si145–C154": 1.92, "Si153–Si179": 2.3, "Si153–O241": 1.81, "Si155–O241": 1.78}, "broken_bonds_angstrom": {"C132–Si153": 2.68, "Si135–C154": 3.3, "C154–Si155": 4.2, "C154–O241": 2.79, "Si179–O241": 3.17}, "largest_move_of_a_host_atom_angstrom": {"within 5 Å": 2.65, "beyond": 0.32}, "hirshfeld_spins": {"Si179": 0.59, "Si153": 0.1}, "hyperfine_couplings_MHz": [{"atom": "Si179", "isotope": "Si-29", "isotropic": -704.6, "principal_values": [-839.2, -639.3, -635.3]}, {"atom": "Si153", "isotope": "Si-29", "isotropic": -164.8, "principal_values": [-193.2, -152.0, -149.1]}, {"atom": "O198", "isotope": "O-17", "isotropic": -43.3, "principal_values": [-61.3, -35.2, -33.3]}, {"atom": "C154", "isotope": "C-13", "isotropic": 41.5, "principal_values": [37.9, 38.3, 48.2]}], "localised_orbitals": [{"eV": 0.54, "spin": "up", "filling": 1.0, "share_on_the_near_atoms": 0.86, "largest_shares": {"Si179": 0.5, "Si153": 0.12, "O191": 0.08}}, {"eV": 3.12, "spin": "down", "filling": 0.0, "share_on_the_near_atoms": 0.75, "largest_shares": {"Si179": 0.4, "Si153": 0.11}}], "included_correction_for_periodic_images_eV": 0.12, "near_atoms_angstrom": {"C154": [0.78, -0.14, -0.65], "Si153": [1.34, 0.93, 0.7], "Si145": [0.12, -1.87, -0.14], "Si133": [-0.85, 0.51, -1.65], "O242": [-0.97, -1.7, 1.05], "C132": [2.24, -0.23, -1.55], "Si179": [-0.14, 1.79, 2.22], "C134": [-0.97, 2.38, -1.51], "O241": [1.78, 2.43, -0.21], "O213": [2.67, 0.29, 1.39], "C140": [-2.69, -0.09, -1.52], "O191": [-0.74, 0.48, 3.03], "O198": [-1.29, 2.56, 1.37], "C130": [-0.94, -2.61, -1.57], "C114": [-0.15, -0.14, -3.23], "C150": [1.72, -2.81, 0.02], "O230": [-3.08, -0.2, 1.33], "Si185": [-2.59, -1.76, 1.3], "Si135": [0.75, 3.01, -1.64], "Si121": [1.61, 0.46, -3.18], "Si131": [2.52, -2.09, -1.56], "C122": [1.64, 2.36, -3.11], "Si141": [4.16, 0.51, -1.51], "Si155": [3.44, 3.05, -0.05], "O243": [4.1, 2.34, 1.24], "C142": [4.25, 2.41, -1.57], "C136": [0.72, 4.86, -1.65], "C156": [3.31, 4.89, -0.01]}}, "change of HSE06's formation energy in a cell of twice the area, eV": -0.08, "higher_forms_without_the_electronic_search": {"r²SCAN": [{"eV_higher": 0.14, "net_spin_moment_mu_B": 1, "new_bonds_angstrom": {"C132–C154": 1.7, "Si133–C154": 2.03, "Si135–O241": 1.87, "Si145–C154": 1.93, "Si153–Si179": 2.28, "Si153–O241": 1.82, "Si155–O241": 1.79}, "broken_bonds_angstrom": {"C132–Si153": 2.72, "Si135–C154": 3.31, "C154–Si155": 4.17, "C154–O241": 2.78, "Si179–O241": 3.36}}, {"eV_higher": 1.28, "net_spin_moment_mu_B": 1, "new_bonds_angstrom": {"Si133–O198": 1.86, "Si147–Si179": 2.36, "Si153–O198": 1.85}, "broken_bonds_angstrom": {"Si147–O198": 3.11}}, {"eV_higher": 1.48, "net_spin_moment_mu_B": 1, "new_bonds_angstrom": {"Si145–Si185": 2.47, "Si153–O242": 1.68, "Si179–O242": 1.7}, "broken_bonds_angstrom": {"Si145–O242": 2.31, "Si185–O242": 3.47}}, {"eV_higher": 1.57, "net_spin_moment_mu_B": 1}, {"eV_higher": 1.83, "net_spin_moment_mu_B": 1}, {"eV_higher": 1.91, "net_spin_moment_mu_B": 1}]}}, {"charge": "0", "formation_energy_eV": {"HSE06": 2.44, "HISS": 2.82, "r²SCAN": 2.24}, "in_HSE06": {"net_spin_moment_mu_B": 0, "atoms": [{"atom": "Si153", "bonds_angstrom": {"O213": 1.647, "O242": 1.802, "C154": 1.809, "C132": 1.833}, "bond_angles_degrees": [100.4, 105.7, 106.5, 106.7, 118.2, 120.0], "iao_charge": 1.42, "iao_charge_in_the_clean_stack": 1.29}, {"atom": "Si145", "bonds_angstrom": {"O242": 1.822, "C130": 1.898, "C150": 1.955, "Si185": 2.495}, "bond_angles_degrees": [92.6, 98.8, 102.6, 103.6, 105.6, 147.5], "iao_charge": 0.86, "iao_charge_in_the_clean_stack": 1.3}, {"atom": "Si179", "bonds_angstrom": {"O241": 1.53, "O198": 1.649, "O191": 1.706, "C154": 2.063}, "bond_angles_degrees": [97.0, 101.0, 108.4, 113.4, 115.3, 121.3], "iao_charge": 1.57, "iao_charge_in_the_clean_stack": 1.66}, {"atom": "Si133", "bonds_angstrom": {"C114": 1.848, "O242": 1.849, "C134": 1.853, "C140": 1.854}, "bond_angles_degrees": [99.1, 108.2, 111.5, 112.2, 112.6, 113.1], "iao_charge": 1.23, "iao_charge_in_the_clean_stack": 1.07}, {"atom": "C154", "bonds_angstrom": {"Si153": 1.809, "Si135": 1.891, "Si155": 1.911, "Si179": 2.063}, "bond_angles_degrees": [100.5, 103.7, 104.9, 110.9, 116.0, 119.8], "iao_charge": -1.12, "iao_charge_in_the_clean_stack": -0.63}, {"atom": "O241", "bonds_angstrom": {"Si179": 1.53}, "iao_charge": -1.0, "iao_charge_in_the_clean_stack": -0.66}, {"atom": "Si185", "bonds_angstrom": {"O216": 1.628, "O230": 1.639, "C158": 1.915, "Si145": 2.495}, "bond_angles_degrees": [103.6, 103.8, 106.2, 109.0, 115.1, 117.6], "iao_charge": 1.29, "iao_charge_in_the_clean_stack": 1.66}, {"atom": "O242", "bonds_angstrom": {"Si153": 1.802, "Si145": 1.822, "Si133": 1.849}, "bond_angles_degrees": [114.8, 117.8, 119.8], "iao_charge": -0.79, "iao_charge_in_the_clean_stack": -0.89}], "distances_across_the_defect_angstrom": {"Si153–Si179": 2.98, "Si145–Si133": 3.09, "Si153–Si133": 3.13, "Si153–Si145": 3.14, "Si179–Si133": 4.17, "Si145–Si179": 4.75}, "new_bonds_angstrom": {"Si133–O242": 1.85, "Si145–Si185": 2.49, "Si153–O242": 1.8, "C154–Si179": 2.06}, "broken_bonds_angstrom": {"C154–O241": 2.93, "Si185–O242": 3.31}, "largest_move_of_a_host_atom_angstrom": {"within 5 Å": 2.74, "beyond": 0.47}, "included_correction_for_periodic_images_eV": -0.05, "near_atoms_angstrom": {"O242": [0.01, -0.21, -0.28], "Si153": [1.66, 0.49, -0.07], "Si133": [-1.07, 0.51, -1.6], "Si145": [-0.27, -1.98, 0.06], "C154": [1.42, 2.28, 0.07], "O191": [0.02, 0.87, 2.57], "O213": [2.59, 0.04, 1.22], "C132": [2.49, -0.15, -1.57], "C134": [-1.11, 2.36, -1.53], "Si179": [0.37, 2.38, 1.85], "C114": [-0.18, -0.12, -3.09], "C150": [1.55, -2.7, 0.08], "O230": [-2.91, -0.22, 1.27], "C140": [-2.81, -0.11, -1.53], "O198": [-1.15, 2.69, 1.3], "C130": [-1.06, -2.62, -1.55], "Si185": [-2.48, -1.8, 1.2], "Si135": [0.65, 2.98, -1.51], "Si155": [3.2, 2.98, 0.11], "O241": [1.1, 3.34, 2.78], "C158": [-3.7, -2.55, -0.06], "O216": [-2.68, -2.64, 2.58]}}, "change of HSE06's formation energy in a cell of twice the area, eV": 0.05, "higher_forms_without_the_electronic_search": {"r²SCAN": [{"eV_higher": 0.58, "net_spin_moment_mu_B": 0, "new_bonds_angstrom": {"Si133–O213": 1.84, "Si145–O213": 1.76, "C154–Si179": 2.06}, "broken_bonds_angstrom": {"C154–O241": 2.94, "Si168–O213": 4.43}}, {"eV_higher": 0.78, "net_spin_moment_mu_B": 0, "new_bonds_angstrom": {"C154–Si179": 2.04}, "broken_bonds_angstrom": {"C154–O241": 2.92}}, {"eV_higher": 0.98, "net_spin_moment_mu_B": 0, "new_bonds_angstrom": {"C132–C154": 1.67, "Si133–C154": 2.04, "Si135–O241": 1.85, "Si145–C154": 1.94, "Si153–Si179": 2.27, "Si153–O241": 1.87, "Si155–O241": 1.76}, "broken_bonds_angstrom": {"C132–Si153": 2.77, "Si135–C154": 3.31, "C154–Si155": 4.11, "C154–O241": 2.78, "Si179–O241": 3.37}}, {"eV_higher": 1.22, "net_spin_moment_mu_B": 0, "new_bonds_angstrom": {"Si133–O198": 1.68, "Si145–Si153": 2.51, "Si147–Si179": 2.32}, "broken_bonds_angstrom": {"Si147–O198": 2.79}}, {"eV_higher": 1.29, "net_spin_moment_mu_B": 0, "new_bonds_angstrom": {"C132–C154": 1.76, "Si133–C154": 2.0, "Si135–O241": 1.79, "Si145–C154": 1.92, "Si153–Si179": 2.34, "Si153–O241": 1.94, "Si155–O241": 1.75}, "broken_bonds_angstrom": {"C132–Si153": 2.81, "Si135–C154": 3.29, "C154–Si155": 4.16, "C154–O241": 2.79, "Si179–O241": 3.22}}, {"eV_higher": 1.37, "net_spin_moment_mu_B": 0, "new_bonds_angstrom": {"Si153–Si179": 2.35}}, {"eV_higher": 1.58, "net_spin_moment_mu_B": 0, "new_bonds_angstrom": {"Si133–Si145": 2.58, "Si145–Si185": 2.44, "Si153–O242": 1.65, "Si179–O242": 1.65}, "broken_bonds_angstrom": {"Si145–O242": 2.34, "Si185–O242": 3.52}}, {"eV_higher": 1.72, "net_spin_moment_mu_B": 0, "new_bonds_angstrom": {"Si145–Si153": 2.54}}]}}, {"charge": "−1", "formation_energy_eV": {"HSE06": 5.32, "HISS": 6.1, "r²SCAN": 4.62}, "in_HSE06": {"net_spin_moment_mu_B": 1, "atoms": [{"atom": "Si153", "bonds_angstrom": {"O213": 1.678, "C132": 1.883, "C154": 1.894, "Si145": 2.513}, "bond_angles_degrees": [94.8, 102.9, 103.9, 106.1, 109.0, 137.2], "iao_charge": 0.97, "iao_charge_in_the_clean_stack": 1.29}, {"atom": "Si145", "bonds_angstrom": {"O242": 1.626, "C150": 1.915, "C130": 2.0, "Si153": 2.513}, "bond_angles_degrees": [85.9, 100.1, 103.7, 116.0, 122.4, 129.9], "iao_charge": 1.02, "iao_charge_in_the_clean_stack": 1.3}, {"atom": "Si179", "bonds_angstrom": {"O241": 1.534, "O198": 1.652, "O191": 1.711, "C154": 2.012}, "bond_angles_degrees": [96.6, 102.3, 111.1, 111.5, 113.8, 120.7], "iao_charge": 1.57, "iao_charge_in_the_clean_stack": 1.66}, {"atom": "Si133", "bonds_angstrom": {"C140": 1.866, "C134": 1.87, "C114": 1.89}, "bond_angles_degrees": [109.0, 111.5, 111.7], "iao_charge": 0.74, "iao_charge_in_the_clean_stack": 1.07}, {"atom": "C154", "bonds_angstrom": {"Si153": 1.894, "Si135": 1.906, "Si155": 1.933, "Si179": 2.012}, "bond_angles_degrees": [99.9, 102.5, 106.6, 114.9, 115.0, 118.0], "iao_charge": -1.09, "iao_charge_in_the_clean_stack": -0.63}, {"atom": "O241", "bonds_angstrom": {"Si179": 1.534}, "iao_charge": -1.02, "iao_charge_in_the_clean_stack": -0.66}], "distances_across_the_defect_angstrom": {"Si153–Si145": 2.51, "Si153–Si179": 2.99, "Si145–Si133": 3.03, "Si153–Si133": 3.16, "Si179–Si133": 4.13, "Si145–Si179": 4.47}, "new_bonds_angstrom": {"Si145–Si153": 2.51, "C154–Si179": 2.01}, "broken_bonds_angstrom": {"C154–O241": 2.94}, "largest_move_of_a_host_atom_angstrom": {"within 5 Å": 1.84, "beyond": 0.45}, "hirshfeld_spins": {"Si133": 0.39, "Si153": 0.12, "Si145": 0.08}, "hyperfine_couplings_MHz": [{"atom": "Si133", "isotope": "Si-29", "isotropic": -481.5, "principal_values": [-597.6, -423.7, -423.2]}, {"atom": "Si153", "isotope": "Si-29", "isotropic": -216.1, "principal_values": [-236.9, -207.6, -203.9]}, {"atom": "C140", "isotope": "C-13", "isotropic": 20.1, "principal_values": [15.7, 15.9, 28.6]}, {"atom": "C114", "isotope": "C-13", "isotropic": 17.2, "principal_values": [12.6, 12.8, 26.1]}], "localised_orbitals": [{"eV": 1.69, "spin": "up", "filling": 1.0, "share_on_the_near_atoms": 0.8, "largest_shares": {"Si133": 0.33, "Si153": 0.11, "Si145": 0.08, "C140": 0.05}}, {"eV": 3.33, "spin": "down", "filling": 0.0, "share_on_the_near_atoms": 0.72, "largest_shares": {"Si133": 0.32, "Si153": 0.1, "Si145": 0.07}}], "included_correction_for_periodic_images_eV": 0.06, "near_atoms_angstrom": {"Si153": [1.58, 0.28, 0.02], "Si145": [0.08, -1.73, 0.0], "Si133": [-1.12, 0.55, -1.59], "O242": [-1.03, -1.8, 1.19], "C154": [1.39, 2.16, 0.08], "O191": [0.01, 0.85, 2.56], "O213": [2.65, -0.03, 1.27], "C132": [2.49, -0.19, -1.57], "Si179": [0.37, 2.35, 1.81], "C134": [-1.15, 2.42, -1.56], "C130": [-0.97, -2.54, -1.5], "C114": [-0.19, -0.11, -3.1], "O198": [-1.16, 2.67, 1.29], "C150": [1.69, -2.77, 0.04], "C140": [-2.87, -0.09, -1.54], "Si135": [0.63, 2.94, -1.48], "O230": [-3.08, -0.21, 1.34], "Si185": [-2.65, -1.78, 1.34], "Si155": [3.17, 2.9, 0.1], "O241": [1.09, 3.3, 2.77]}}, "change of HSE06's formation energy in a cell of twice the area, eV": 0.12, "higher_forms_without_the_electronic_search": {"r²SCAN": [{"eV_higher": 1.01, "net_spin_moment_mu_B": 1, "new_bonds_angstrom": {"Si145–O213": 1.64, "Si153–Si168": 2.53, "C154–Si179": 2.05}, "broken_bonds_angstrom": {"C154–O241": 2.97, "Si168–O213": 3.88}}, {"eV_higher": 1.09, "net_spin_moment_mu_B": 1, "new_bonds_angstrom": {"Si133–C154": 1.91, "Si145–Si153": 2.35, "C154–Si179": 1.81, "Si155–O241": 1.77}, "broken_bonds_angstrom": {"C154–Si155": 3.21, "C154–O241": 2.64}}, {"eV_higher": 1.44, "net_spin_moment_mu_B": 1, "new_bonds_angstrom": {"Si145–Si153": 2.6, "Si153–Si179": 2.35}}, {"eV_higher": 1.68, "net_spin_moment_mu_B": 1, "new_bonds_angstrom": {"Si145–Si153": 2.46}}, {"eV_higher": 2.21, "net_spin_moment_mu_B": 1, "new_bonds_angstrom": {"Si145–Si153": 2.39}}]}}, {"charge": "−2", "formation_energy_eV": {"HSE06": 8.28, "HISS": 9.55, "r²SCAN": 7.2}, "in_HSE06": {"net_spin_moment_mu_B": 0, "atoms": [{"atom": "Si153", "bonds_angstrom": {"O213": 1.681, "C154": 1.919, "C132": 1.924, "Si145": 2.372}, "bond_angles_degrees": [93.9, 102.9, 106.1, 107.6, 111.9, 132.0], "iao_charge": 0.9, "iao_charge_in_the_clean_stack": 1.29}, {"atom": "Si145", "bonds_angstrom": {"O242": 1.639, "C150": 2.021, "C130": 2.099, "Si153": 2.372}, "bond_angles_degrees": [85.9, 96.4, 96.8, 114.8, 120.6, 137.7], "iao_charge": 0.96, "iao_charge_in_the_clean_stack": 1.3}, {"atom": "Si179", "bonds_angstrom": {"O241": 1.538, "O198": 1.651, "O191": 1.721, "C154": 1.998}, "bond_angles_degrees": [96.5, 103.0, 109.0, 113.4, 113.8, 120.2], "iao_charge": 1.56, "iao_charge_in_the_clean_stack": 1.66}, {"atom": "Si133", "bonds_angstrom": {"C140": 1.9, "C114": 1.931, "C134": 1.934}, "bond_angles_degrees": [104.6, 106.8, 108.6], "iao_charge": 0.49, "iao_charge_in_the_clean_stack": 1.07}, {"atom": "C154", "bonds_angstrom": {"Si153": 1.919, "Si135": 1.922, "Si155": 1.929, "Si179": 1.998}, "bond_angles_degrees": [98.9, 102.1, 106.4, 116.2, 116.3, 117.0], "iao_charge": -1.08, "iao_charge_in_the_clean_stack": -0.63}, {"atom": "O241", "bonds_angstrom": {"Si179": 1.538}, "iao_charge": -1.03, "iao_charge_in_the_clean_stack": -0.66}], "distances_across_the_defect_angstrom": {"Si153–Si145": 2.37, "Si145–Si133": 2.71, "Si153–Si179": 2.98, "Si153–Si133": 3.15, "Si179–Si133": 4.1, "Si145–Si179": 4.31}, "new_bonds_angstrom": {"Si145–Si153": 2.37, "C154–Si179": 2.0}, "broken_bonds_angstrom": {"C154–O241": 2.97}, "largest_move_of_a_host_atom_angstrom": {"within 5 Å": 1.9, "beyond": 0.49}, "localised_orbitals": [{"eV": 2.57, "spin": "both", "filling": 1.0, "share_on_the_near_atoms": 0.82, "largest_shares": {"Si133": 0.28, "Si153": 0.14, "Si145": 0.11, "C150": 0.06}}], "included_correction_for_periodic_images_eV": 0.35, "near_atoms_angstrom": {"Si145": [0.06, -1.52, -0.02], "Si153": [1.62, 0.25, 0.13], "Si133": [-1.07, 0.44, -1.5], "O242": [-1.03, -1.78, 1.19], "C154": [1.4, 2.16, 0.12], "O191": [0.01, 0.86, 2.58], "C132": [2.48, -0.19, -1.54], "Si179": [0.37, 2.36, 1.82], "C134": [-1.14, 2.37, -1.55], "O213": [2.74, 0.01, 1.35], "C130": [-0.99, -2.55, -1.52], "C114": [-0.19, -0.12, -3.13], "O198": [-1.16, 2.68, 1.3], "C150": [1.67, -2.75, 0.02], "C140": [-2.89, -0.1, -1.58], "Si135": [0.63, 2.92, -1.46], "O230": [-3.09, -0.21, 1.32], "Si185": [-2.64, -1.78, 1.32], "Si155": [3.18, 2.91, 0.11], "O241": [1.04, 3.29, 2.85]}}, "change of HSE06's formation energy in a cell of twice the area, eV": 0.09, "higher_forms_without_the_electronic_search": {"r²SCAN": [{"eV_higher": 1.74, "net_spin_moment_mu_B": 0, "new_bonds_angstrom": {"Si145–Si153": 2.38, "Si153–Si179": 2.37}}, {"eV_higher": 2.57, "net_spin_moment_mu_B": 0, "new_bonds_angstrom": {"Si145–Si153": 2.37}}, {"eV_higher": 3.01, "net_spin_moment_mu_B": 0, "new_bonds_angstrom": {"Si133–Si145": 2.57, "Si133–O198": 1.77, "Si145–Si153": 2.42, "Si147–Si179": 2.29}, "broken_bonds_angstrom": {"Si147–O198": 2.53}}]}}], "to_add_to_HSE06's_formation_energies_eV": {"with C from 4H-SiC that is in equilibrium with the element Si": -0.55}, "charges_tried_and_not_held": {"r²SCAN": {"+4": "a hole lay in the stack's own filled states, wholly or in part", "+3": "a hole lay in the stack's own filled states, wholly or in part", "−3": "an electron lay in the stack's own empty states, wholly or in part", "−4": "an electron lay in the stack's own empty states, wholly or in part"}}, "agreement_of_the_functionals": {"formation_energies_of_one_sign": "4 of 5"}, "run_times": ["r²SCAN relaxation in our DFT code, 67 runs (246 to 247 atoms): 31 to 585 s each on 16 vCPUs (AMD EPYC, AMD EPYC 9755, Intel Xeon, Intel Xeon 6975P-C).", "search of the defect's forms with the learned potential PET-MAD, 2 runs (246 atoms): 495 to 512 s each on 16 vCPUs (AMD EPYC).", "r²SCAN single point with a search for lower states in our DFT code, 7 runs (246 to 247 atoms): 78 to 263 s each on 16 vCPUs (AMD EPYC, AMD EPYC 9755, Intel Xeon 6975P-C).", "r²SCAN rough single points on the proposed forms in our DFT code, 8 runs (246 atoms): 43 to 150 s each on 16 vCPUs (AMD EPYC, AMD EPYC 9755, Intel Xeon).", "relaxations with a learned potential, and not DFT, 10 runs (246 atoms): 7 to 18 s each on one shared H100.", "HSE06 relaxation in our DFT code, 7 runs (246 to 247 atoms): 183 to 722 s each on 16 vCPUs (AMD EPYC, AMD EPYC 9755, Intel Xeon 6975P-C).", "HSE06 single point with a search for lower states in our DFT code (247 atoms): 29 s on one H200.", "HSE06 single point with a search for lower states in our DFT code, 11 runs (246 atoms): 669 to 2,444 s each on 16 vCPUs (AMD EPYC, Intel Xeon).", "HISS single point with a search for lower states in our DFT code, 5 runs (246 atoms): 769 to 1,243 s each on 16 vCPUs (AMD EPYC, Intel Xeon, Intel Xeon 6975P-C).", "HISS single point with a search for lower states in our DFT code (247 atoms): 47 s on one H200.", "TASK single point with a search for lower states in our DFT code, 6 runs (246 to 247 atoms): 69 to 462 s each on 16 vCPUs (AMD EPYC, Intel Xeon).", "HSE06 relaxation in our DFT code, 4 runs (493 to 494 atoms): 749 to 1,779 s each on 32 vCPUs (AMD EPYC, Intel Xeon).", "HSE06 relaxation in our DFT code, 2 runs (493 atoms): 59 to 77 s each on one H100."]}